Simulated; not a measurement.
{"formula": "SrBiGaO5", "space_group": "C2/c", "property": "infrared spectrum", "method": {"name": "r²SCAN, from the harmonic vibrations at Γ and the Born charges", "program": "dft", "known_error": "In our tests of r²SCAN on 200 measured infrared and Raman lines of 41 crystals, half of the frequencies were within 1.6% and nine in ten within 7%, soft ones worst, but no intensity was compared with a measurement."}, "notes": ["By symmetry, the optical modes are 9Ag + 12Bg, seen in Raman spectra alone; and 11Au + 13Bu, seen in infrared spectra alone.", "Only a few kinds of bond are examined in naming a mode's motion, so it may also stretch others.", "The lines are at their harmonic, transverse frequencies. Stability away from Γ wasn't calculated. Intensities are areas, averaged over directions and for a mole of the formula as it's written. A relative one has the largest as 100, and is null where symmetry forbids the line. Brackets give the direction of the field that is absorbed. Only the main shares of the kinetic energy are given.", "The values leave out spin–orbit coupling.", "The remaining notes are on the crystal's structure and ground state.", "The gap in r²SCAN is typically 20 to 30% too narrow, by our tests."], "values": {"infrared_active_lines": 24, "strongest_line_cm-1": 620, "its_intensity_km_per_mol": 996, "total_intensity_km_per_mol": 5353, "highest_polar_longitudinal_frequency_cm-1": 722, "lines": [{"frequency_cm-1": 35, "symmetry": "Bg", "relative_intensity": null, "raman_active": true, "kinetic_energy": "Sr 90%"}, {"frequency_cm-1": 39, "symmetry": "Bu (⊥ b)", "relative_intensity": 5, "raman_active": false, "kinetic_energy": "Sr 74%, Bi 21%"}, {"frequency_cm-1": 76, "symmetry": "Bg", "relative_intensity": null, "raman_active": true, "kinetic_energy": "O 69%, Ga 28%"}, {"frequency_cm-1": 103, "symmetry": "Bu (⊥ b)", "relative_intensity": 0, "raman_active": false, "kinetic_energy": "Bi 68%"}, {"frequency_cm-1": 109, "symmetry": "Au (∥ b)", "relative_intensity": 0, "raman_active": false, "kinetic_energy": "Bi 72%, O 15%"}, {"frequency_cm-1": 123, "symmetry": "Ag", "relative_intensity": null, "raman_active": true, "kinetic_energy": "Sr 56%, O 26%, Ga 18%"}, {"frequency_cm-1": 141, "symmetry": "Bu (⊥ b)", "relative_intensity": 5, "raman_active": false, "kinetic_energy": "Sr 36%, O 25%, Ga 23%"}, {"frequency_cm-1": 142, "symmetry": "Bg", "relative_intensity": null, "raman_active": true, "kinetic_energy": "Sr 65%, Ga 23%"}, {"frequency_cm-1": 164, "symmetry": "Bu (⊥ b)", "relative_intensity": 21, "raman_active": false, "kinetic_energy": "O 41%, Bi 28%, Ga 24%"}, {"frequency_cm-1": 171, "symmetry": "Au (∥ b)", "relative_intensity": 0, "raman_active": false, "kinetic_energy": "Bi 59%, Sr 32%"}, {"frequency_cm-1": 183, "symmetry": "Bg", "relative_intensity": null, "raman_active": true, "kinetic_energy": "O 73%, Ga 24%"}, {"frequency_cm-1": 185, "symmetry": "Bu (⊥ b)", "relative_intensity": 2, "raman_active": false, "kinetic_energy": "Ga 43%, O 37%, Sr 17%"}, {"frequency_cm-1": 190, "symmetry": "Bg", "relative_intensity": null, "raman_active": true, "kinetic_energy": "Ga 36%, Sr 34%, O 30%"}, {"frequency_cm-1": 203, "symmetry": "Au (∥ b)", "relative_intensity": 0, "raman_active": false, "kinetic_energy": "Bi 42%, O 33%, Sr 23%"}, {"frequency_cm-1": 205, "symmetry": "Ag", "relative_intensity": null, "raman_active": true, "kinetic_energy": "Ga 52%, O 24%, Sr 24%"}, {"frequency_cm-1": 211, "symmetry": "Bu (⊥ b)", "relative_intensity": 14, "raman_active": false, "kinetic_energy": "O 72%, Bi 22%"}, {"frequency_cm-1": 219, "symmetry": "Au (∥ b)", "relative_intensity": 13, "raman_active": false, "kinetic_energy": "O 46%, Ga 24%, Bi 21%"}, {"frequency_cm-1": 225, "symmetry": "Bg", "relative_intensity": null, "raman_active": true, "kinetic_energy": "O 59%, Ga 41%"}, {"frequency_cm-1": 239, "symmetry": "Ag", "relative_intensity": null, "raman_active": true, "kinetic_energy": "O 81%, Sr 18%"}, {"frequency_cm-1": 251, "symmetry": "Bu (⊥ b)", "relative_intensity": 4, "raman_active": false, "kinetic_energy": "O 66%, Bi 20%"}, {"frequency_cm-1": 251, "symmetry": "Au (∥ b)", "relative_intensity": 18, "raman_active": false, "kinetic_energy": "O 44%, Ga 26%, Bi 24%"}, {"frequency_cm-1": 264, "symmetry": "Bu (⊥ b)", "relative_intensity": 60, "raman_active": false, "kinetic_energy": "O 71%"}, {"frequency_cm-1": 281, "symmetry": "Ag", "relative_intensity": null, "raman_active": true, "kinetic_energy": "O 99%"}, {"frequency_cm-1": 326, "symmetry": "Bg", "relative_intensity": null, "raman_active": true, "kinetic_energy": "O 91%"}, {"frequency_cm-1": 339, "symmetry": "Au (∥ b)", "relative_intensity": 10, "raman_active": false, "kinetic_energy": "O 94%"}, {"frequency_cm-1": 357, "symmetry": "Bu (⊥ b)", "relative_intensity": 18, "raman_active": false, "kinetic_energy": "O 80%"}, {"frequency_cm-1": 371, "symmetry": "Au (∥ b)", "relative_intensity": 33, "raman_active": false, "kinetic_energy": "O 72%"}, {"frequency_cm-1": 374, "symmetry": "Bg", "relative_intensity": null, "raman_active": true, "kinetic_energy": "O 83%, Ga 16%"}, {"frequency_cm-1": 388, "symmetry": "Ag", "relative_intensity": null, "raman_active": true, "kinetic_energy": "O 81%, Ga 19%"}, {"frequency_cm-1": 413, "symmetry": "Au (∥ b)", "relative_intensity": 22, "raman_active": false, "kinetic_energy": "O 89%"}, {"frequency_cm-1": 419, "symmetry": "Bu (⊥ b)", "relative_intensity": 44, "raman_active": false, "kinetic_energy": "O 76%, Ga 16%"}, {"frequency_cm-1": 421, "symmetry": "Ag", "relative_intensity": null, "raman_active": true, "kinetic_energy": "O 99%"}, {"frequency_cm-1": 448, "symmetry": "Bg", "relative_intensity": null, "raman_active": true, "kinetic_energy": "O 91%"}, {"frequency_cm-1": 459, "symmetry": "Ag", "relative_intensity": null, "raman_active": true, "kinetic_energy": "O 99%"}, {"frequency_cm-1": 461, "symmetry": "Au (∥ b)", "relative_intensity": 12, "raman_active": false, "kinetic_energy": "O 93%"}, {"frequency_cm-1": 564, "symmetry": "Bg", "relative_intensity": null, "raman_active": true, "kinetic_energy": "O 96%", "motion": "stretches Ga–O"}, {"frequency_cm-1": 576, "symmetry": "Bg", "relative_intensity": null, "raman_active": true, "kinetic_energy": "O 92%", "motion": "stretches Ga–O"}, {"frequency_cm-1": 587, "symmetry": "Bu (⊥ b)", "relative_intensity": 72, "raman_active": false, "kinetic_energy": "O 92%", "motion": "stretches Ga–O"}, {"frequency_cm-1": 602, "symmetry": "Ag", "relative_intensity": null, "raman_active": true, "kinetic_energy": "O 92%", "motion": "stretches Ga–O"}, {"frequency_cm-1": 613, "symmetry": "Au (∥ b)", "relative_intensity": 74, "raman_active": false, "kinetic_energy": "O 90%", "motion": "stretches Ga–O"}, {"frequency_cm-1": 620, "symmetry": "Bu (⊥ b)", "relative_intensity": 100, "raman_active": false, "kinetic_energy": "O 92%", "motion": "stretches Ga–O"}, {"frequency_cm-1": 675, "symmetry": "Bu (⊥ b)", "relative_intensity": 12, "raman_active": false, "kinetic_energy": "O 94%"}, {"frequency_cm-1": 707, "symmetry": "Au (∥ b)", "relative_intensity": 0, "raman_active": false, "kinetic_energy": "O 98%", "motion": "stretches Ga–O"}, {"frequency_cm-1": 711, "symmetry": "Ag", "relative_intensity": null, "raman_active": true, "kinetic_energy": "O 100%", "motion": "stretches Ga–O"}, {"frequency_cm-1": 726, "symmetry": "Bg", "relative_intensity": null, "raman_active": true, "kinetic_energy": "O 95%"}]}, "structure": {"cell": {"a": 7.015, "b": 9.51, "c": 7.6, "beta": 114.2}, "sites": [["Sr", "4e", 0, 0.3388, 0.25], ["Bi", "4a", 0, 0, 0], ["Ga", "4e", 0, 0.6887, 0.25], ["O", "4e", 0, 0.083, 0.25], ["O", "8f", 0.1067, 0.2041, 0.6089], ["O", "8f", 0.1869, 0.4383, 0.9207]], "relaxed_in": "r²SCAN", "starting_structure": "a calculated one from the Alexandria database"}, "ground_state": {"method": "r²SCAN", "program": "dft", "energy_above_hull_meV_per_atom": 10, "magnetic_order": "none"}, "notes_on_the_results": {"notes": ["The Born charges, as means over directions and each element's atoms, are 2.53 for Sr, 4.82 for Bi, 3.04 for Ga and −2.08 for O. A line's dipole needn't follow from the mean Born charges, since their principal values run from −3.27 to −1.22 for O."]}, "run_times": {"this_property": ["r²SCAN DFPT Γ-point phonons, permittivity and Born charges with their ground state (16 atoms, 84 k-points, further k-points of its own for the field's response): 2.4 min on 16 vCPUs (AMD EPYC)."]}}